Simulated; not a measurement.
{"formula": "Cu3MnSe2S2", "space_group": "C2", "property": "plasma frequency and Fermi velocity", "method": {"name": "r²SCAN", "program": "The DFT code and BoltzTraP2 26.3.1", "known_error": "In our tests on 28 metals, its plasma frequencies missed the measured ones by 13% in the median and were mostly too high, most of all in the magnets Fe and FeSn, at 1.7 and 2.6 times the measured."}, "notes": ["BoltzTraP2 interpolated the bands from 7082 irreducible k-points. The sums over the Fermi surface are at 300 K, without spin–orbit coupling. The plasma frequency is Drude's, unscreened. All electrons are taken to have one mean free path λ, which isn't calculated. Correlations that make electrons heavier are left out.", "These are the figures of the magnetic order that is given, and can change much with that order.", "The remaining notes are on the crystal's structure and ground state.", "Without a U, r²SCAN can turn an insulating sulfide or selenide with moments into a metal, as r²SCAN did GaV₄S₈ in our tests, though most such metals had no gap in HSE06 either.", "r²SCAN can give a metal moments that are too large, or that the real one lacks, and can choose the wrong order."], "structure": {"cell": {"a": 11.989, "b": 5.371, "c": 5.378, "beta": 116.59}, "sites": [["Cu", "2a", 0, 0, 0], ["Cu", "4c", 0.25, 0.4761, 0.2721], ["Mn", "2b", 0, 0.455, 0.5], ["Se", "4c", 0.1256, 0.727, 0.8768], ["S", "4c", 0.1262, 0.2247, 0.3748]], "relaxed_in": "r²SCAN", "starting_structure": "a calculated one from the Open Quantum Materials Database"}, "values": {"plasma_frequency_eV": 3.72, "rms_fermi_velocity_1e5_m_per_s": 4.6, "resistivity_times_mean_free_path_1e-16_ohm_m2": 17.6, "lowest_plasma_frequency_eV": 3.68, "highest_plasma_frequency_eV": 3.75, "resistivity_times_mean_free_path_along_best_axis_1e-16_ohm_m2": 17.1, "resistivity_times_mean_free_path_along_worst_axis_1e-16_ohm_m2": 18.7, "spin_polarisation_of_current_percent": 99}, "ground_state": {"method": "r²SCAN", "program": "dft", "energy_above_hull_meV_per_atom": 40, "magnetic_order": "ferrimagnetic"}, "notes_on_the_results": {"notes": ["The plasma frequency is 3.75 eV at 2° from c, 3.72 along b and 3.68 at 2° from the normal to the bc plane, with a root mean square of 3.72.", "The resistivity times λ is 17.1 × 10⁻¹⁶ Ω m² at 5° from c, 17.2 along b and 18.7 at 5° from the normal to the bc plane, with a harmonic mean of 17.6.", "The mean plasma frequency is 3.71 eV for the majority spin and 0.20 eV for the minority spin, which add in squares. In these sums the two spins have 0.45 and 0.03 states per eV and atom, with root-mean-square velocities of 4.76 and 0.95 × 10⁵ m/s. With one relaxation time, the current's spin polarisation is 99%, in favour of the majority spin."]}, "run_times": {"this_property": ["r²SCAN single point with band energies, 25 runs (8 atoms, 1,024 k-points, spin-polarised): from 59 s (bands at 590 k-points) to 1.7 min (bands at 320 k-points) on 16 vCPUs (AMD EPYC), summing to 31 min.", "BoltzTraP2, band interpolation and Boltzmann transport, 4 runs (8 atoms): from 7 s (10 bands, 121 irreducible k-points) to 43 s (11 bands, 2,684 irreducible k-points) on 4 vCPUs (AMD EPYC), summing to 67 s.", "BoltzTraP2, band interpolation and Boltzmann transport (8 atoms, 11 bands, 7,082 irreducible k-points): 1.9 min on 32 vCPUs (Intel Xeon).", "Together these used 9.2 vCPU-hours."]}}